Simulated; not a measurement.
{"formula": "BaPd2GeSe4", "space_group": "I-42m", "property": "relaxed structure and formation energy", "method": {"name": "r²SCAN+rVV10", "program": "dft"}, "notes": ["A learned potential took the relaxation's first steps, and DFT finished it. No distortion of lower symmetry was looked for, except any that an order of spins or orbitals brings, so the crystal may be unstable against one.", "The hull is built from a list of measured and predicted phases of these elements, in the same method. Most of those were relaxed by a learned potential and then loosely by DFT, which in a few left the potential's cell as it was.", "In our tests the cohesive energies of 22 transition metals missed by 0.4 eV per atom on average, and a compound carries its elements' errors in proportion.", "The states at the Fermi level are averaged over about 0.1 eV.", "Our list of phases has no other structure of this formula, so none was compared."], "values": {"formation_energy_eV_per_atom": -0.81, "energy_above_hull_meV_per_atom": 118, "cohesive_energy_eV_per_atom": 4.06, "band_gap_eV": 0.0, "states_at_fermi_level_per_eV_per_atom": 0.2, "unenhanced_sommerfeld_coefficient_mJ_per_K2_per_mol_of_atoms": 0.48, "density_g_per_cm3": 6.34, "volume_Å3_per_atom": 24.17, "magnetic_order": "none", "dimensions_of_bonding": 3, "is_polar": false, "nearest_neighbours_Å": {"Ge–Se": 2.41, "Pd–Se": 2.56, "Ba–Se": 3.27}, "neighbours": {"Ba": "8 Se at 3.27 Å [BaSe₈ triangular dodecahedron]", "Pd": "4 Se at 2.56 Å [PdSe₄, with angles of 93 and 153°]", "Ge": "4 Se at 2.41 Å [GeSe₄ tetrahedron]", "Se": "1 Ge at 2.41 Å, 2 Pd at 2.56 Å and 2 Ba at 3.27 Å"}, "lowest_mixture_of_other_formulas": [{"formula": "Ba2GeSe4", "space_group": "P2_1/m", "share_of_atoms": 0.438, "formation_energy_eV_per_atom": -1.604, "structure_is_from": "the Materials Project"}, {"formula": "PdSe", "space_group": "P4_2/m", "share_of_atoms": 0.375, "formation_energy_eV_per_atom": -0.378, "structure_is_from": "the Materials Project"}, {"formula": "PdGeSe", "space_group": "Pbca", "share_of_atoms": 0.188, "formation_energy_eV_per_atom": -0.453, "structure_is_by_analogy": true}], "energy_above_that_mixture_meV_per_atom": 118}, "structure": {"cell": {"a": 6.881, "c": 8.168}, "sites": [["Ba", "2a", 0, 0, 0], ["Pd", "4d", 0, 0.5, 0.25], ["Ge", "2b", 0, 0, 0.5], ["Se", "8i", 0.1981, 0.1981, 0.3234]], "relaxed_in": "r²SCAN+rVV10", "before_relaxation": {"source": "a calculated one from the Alexandria database", "space_group": "I-42m", "cell": {"a": 6.928, "c": 8.471}, "sites": [["Ba", "2a", 0, 0, 0], ["Pd", "4d", 0, 0.5, 0.25], ["Ge", "2b", 0, 0, 0.5], ["Se", "8i", 0.1984, 0.1984, 0.3222]]}}, "notes_on_the_results": {"notes": ["Through its 8 Se, Ba shares edges with 8 Pd and 2 Ge, and corners with 8 Ba and 4 Ge. Through its 4 Se, Pd shares edges with 4 Ba, and corners with 4 Pd (Pd–Se–Pd 144°) and 4 Ge. Through its 4 Se, Ge shares edges with 2 Ba, and corners with 4 Ba and 8 Pd.", "The formation energy is relative to bcc Ba, fcc Pd (ferromagnetic in r²SCAN+rVV10, unlike the real metal; the moments lower that metal by about 10 meV per Pd atom), diamond Ge and trigonal Se.", "No lower state came from starting with parallel spins.", "It has no gap, as the valence and conduction bands overlap, by at least 0.68 eV."], "on_the_method": {"known_error": "On compounds with a large volume per atom in our tests, it missed measured formation enthalpies by 0.06 eV per atom and volumes by 1.7% on average. Its competing phases and elements may have used any of our builds. Put on one zero, their energies agreed within 0.13 meV per atom in nine of ten, but about one magnetic run in fifty ended in another state."}}, "run_times": {"relaxation_and_ground_state": ["The learned potential PET-MAD, first guess at the structure, which DFT may not use (8 atoms): 14 s on 4 vCPUs (AMD EPYC).", "r²SCAN+rVV10 single point, 5 runs (8 atoms): from 13 s (192 k-points, light settings) to 27 s (432 k-points) on 4 vCPUs, summing to 1.7 min.", "r²SCAN+rVV10 relaxation (8 atoms, 192 k-points, 6 steps): 12 s on 16 vCPUs (AMD EPYC).", "r²SCAN+rVV10 single point with band energies, 2 runs (8 atoms, 6×6×6 k-mesh): 14 s (bands at 105 k-points) and 21 s (bands at 349 k-points) on 16 vCPUs (AMD EPYC).", "r²SCAN+rVV10 single point with band energies, 2 runs (8 atoms, 6×6×6 k-mesh): 19 s (bands at 10 k-points) and 22 s (bands at 15 k-points) on 4 vCPUs (Intel Xeon).", "Together these used 23 vCPU-minutes."]}}